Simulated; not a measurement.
{"reaction": "[Bi(H₂O)₈]³⁺ + C₂H₄O₇P₂⁴⁻ ⇌ [Bi(C₂H₅O₇P₂)(OH)(H₂O)₄]⁻ + 3 H₂O", "what": "Binding of C₂H₄O₇P₂⁴⁻, to give Bi(III) with 1 × 1-hydroxyethane-1,1-diphosphonate, at a net charge of −1", "ligand": {"name": "1-hydroxyethane-1,1-diphosphonate", "as_a_neutral_molecule": "C₂H₈O₇P₂", "SMILES_without_its_movable_protons,_and_with_its_donors_numbered": "[O-:1]P([O-:2])(=[O:3])C(C)([O-:7])P([O-:4])([O-:5])=[O:6]"}, "about": "An equilibrium in water at 25 °C and infinite dilution, of the sort that decides what wet etches, cleans and polishes dissolve and keep in solution. A complex here has one central atom, and is given in its lowest form found, with whatever number of bound waters that has. Ions and ligands are crossed to fill series, so many of these species would really precipitate, polymerise or react further, or form too slowly to be seen, and none of that is considered.", "series": ["Binding of C₂H₄O₇P₂⁴⁻, to give M(III) with 1 × 1-hydroxyethane-1,1-diphosphonate, at a net charge of −1", "Binding of L, with a charge of −4, to give Bi(III) with 1 × L, at a net charge of −1", "Binding of C₂H₄O₇P₂⁴⁻, to give Bi(III) with n × 1-hydroxyethane-1,1-diphosphonate, at a net charge of +3 − 4n"], "method": {"solvent": "There are two models of the water, both inside a continuum. The fuller one gives each solute 12 explicit outer waters, beyond any that are bound to its centre. The other has no outer waters. The continuum has no hydrogen bonds, and hydrates small or highly charged ions too weakly, so without outer waters a reaction that neutralises charge is often too favourable by many powers of ten.", "structures": "The learned potential OrbMol-v2, with a cheap continuum and corrections from DFT, searched the number of bound waters, the donors, the protons' places, the shape and the conformation. The lowest forms were then relaxed in B3LYP-D4 by PySCF, in C-PCM water with SMD's radii, with def2-SVP on H to F, def2-TZVP on heavier atoms (less the main groups' f functions), and diffuse functions on N, chalcogens and halogens. They were ranked by their free energy in ωB97M-V, the main method, less 8 kJ/mol for each bound water, which is our estimate of its gain from outer waters. The lowest was given outer waters, as were any close second and any likely form with one or two more bound waters, which may last only among outer ones. The lowest of those was then taken, by that method and the potential's vibrations, or by DFT's own where those were in doubt. It's used in every method. The model with no outer waters uses the form from which that cluster was begun, which needn't be its own lowest. Except under its clusters, a species is described below as it is with no outer waters.", "outer_waters": "The learned potential searched about 250 arrangements of the outer waters on that form, and B3LYP-D4 relaxed the whole of the likeliest cluster in which the solute keeps its protons and ligands. Its vibrations are from one-sided differences of DFT's forces, less the potential's estimate of their anharmonic error. A solute X has the chemical potential of X(H₂O)₁₂, less that of (H₂O)₁₂ at a twelfth of the liquid's concentration. One minimum so stands for the liquid's many arrangements. Bound waters may come off as it relaxes, which leaves more than 12 outer ones, and those further ones are subtracted at water's own chemical potential. The solute's conformation isn't searched again among the waters, so it may keep an inner hydrogen bond that they would really open. A free ligand, or an ion with only water's ligands, usually has the mean of two or three independent searches. Any CCSD(T) value with outer waters is ωB97M-V's, plus what CCSD(T) changes in the reaction without them, in which each proton is for this counted as H₃O⁺ less H₂O. There is none if a species has another form among the waters.", "free_energies": "All methods share the terms for nuclear motion: a rigid rotor with B3LYP-D4's unscaled harmonic vibrations, from differences of its forces, with Grimme's free-rotor entropy for modes under about 100 cm⁻¹. Small imaginary wavenumbers, which waters' nearly free turns often give, count as real. The terms include the spin's multiplicity and the symmetry number, which for a complex and its clusters is that of its donors on the nearest ideal polyhedron, halved if it's chiral and its ligand isn't. A linear complex has the whole molecule's, if that is larger. Other forms, conformers and orbital degeneracy aren't counted. Solutes are at 1 mol/L, and water is the pure liquid.", "energies": "Final energies are single points by PySCF, in the def2-TZVPD basis with density fitting, in SMD's continuum of water at 25 °C, with SMD18's radii for Br and I and at least 2 Å for each metal. Elements past Kr have def2's scalar-relativistic core potentials, and there is no other relativity, no spin–orbit coupling and no counterpoise correction. The second continuum is C-PCM, with 1.2 times the van der Waals radii (1.32 Å for H, and at least 2.4 Å for metals) and no surface tensions. The values in a vacuum are on the same structures. There most ions with two or more negative charges don't bind their last electrons, which only the basis holds in.", "water": "With outer waters, a water molecule's chemical potential is the step from (H₂O)₁₂ to (H₂O)₁₃, by the means of about 16 searches of each. Without them, it's that of one molecule in the continuum, at 55.34 mol/L.", "properties": "Charges, spins and Wiberg's bond orders are of ωB97M-V's orbitals in SMD, in intrinsic atomic orbitals that are built on the free atoms' Hartree–Fock orbitals. The frontier levels are that calculation's too, where the lowest empty one is often a diffuse state, and the dipole is about the centre of mass.", "tests": "Of 464 species that were searched again with twice the starts, 13 came out over 14 kJ/mol lower with outer waters, which is 2.5 powers of ten in a constant, and 13 as much higher. The largest fall was 25 kJ/mol. Of 925 searches of outer waters on ions that had several, 1 ended over 25 kJ/mol above their middle one, or the lower of two. Such a stray is left out, but wouldn't be noticed in a complex with a ligand, which nearly always has only one. In 189 reactions with no outer waters, ωB97M-V/def2-QZVPPD was 2.9 kJ/mol from the main method on average (4.2% of their free energies' mean size). In 189 reactions with no outer waters, ωB97M-V by Psi4 was 0.9 kJ/mol from the main method on average (1.3% of their free energies' mean size).", "runs": "The runs below include those on rival forms, whose warnings needn't apply to the forms that are used."}, "results": [{"model": "with 12 outer waters", "equation": "[Bi(H₂O)₈]³⁺ + C₂H₄O₇P₂⁴⁻ ⇌ [Bi(C₂H₅O₇P₂)(OH)(H₂O)₄]⁻ + 3 H₂O", "known_error": "Against 553 binding constants that were measured, or follow from measured constants, ωB97M-V's values with 12 outer waters were 2.5 powers of ten off on average (50% of their mean size), with a mean error of +1.8. The other methods' average misses were: PBE0-D3(BJ) 3.3, r²SCAN-D4 2.9, CCSD(T) 2.5 (on 131). Between like-charged cases that differ only in the ion or the ligand, the 2741 changes were off by 67% of their measured mean size, and 92% of the 1754 of a power of ten or more had the right sign. Within one oxidation state, the 2708 changes were off by 67% of their measured mean size, and 92% of the 1736 of a power of ten or more had the right sign. The check of ωB97M-V, whose marks were 2 powers of ten, 50% and 85%, was missed. For the 172 with a ligand that we class, like this one, as binding by two donors, the mean error was +2.3, with a standard deviation of 1.8. For the 6 with this case's charges, the mean error was +11.4, with a standard deviation of 2.8. For the 3 with this ion, the mean error was +3.4. For the 5 with this ligand, the mean error was +2.5, with a standard deviation of 1.8.", "scatter": "Independent searches of one solute's outer waters scatter by about 6 kJ/mol, which here is a standard deviation of about 1.4 in the value.", "log₁₀ K of binding": {"ωB97M-V": 22.1, "PBE0-D3(BJ)": 23.3, "r²SCAN-D4": 20.9}, "agreement": "The 3 methods agree in sign, and span 2.4, or 11% of ωB97M-V's value. They share the structures and the model of the water, whose errors aren't in that spread."}, {"model": "with no outer waters", "equation": "[Bi(H₂O)₈]³⁺ + C₂H₄O₇P₂⁴⁻ ⇌ [Bi(C₂H₅O₇P₂)(OH)(H₂O)₄]⁻ + 3 H₂O", "known_error": "Against 553 binding constants that were measured, or follow from measured constants, ωB97M-V's values with no outer waters were 9.3 powers of ten off on average (185% of their mean size), with a mean error of +9.3. The other methods' average misses were: PBE0-D3(BJ) 10.0, r²SCAN-D4 10.1, LC-ωPBE-D3(BJ) 10.4, CCSD(T) 9.1 (on 188). Between like-charged cases that differ only in the ion or the ligand, the 2741 changes were off by 121% of their measured mean size, and 93% of the 1754 of a power of ten or more had the right sign. Within one oxidation state, the 2708 changes were off by 120% of their measured mean size, and 93% of the 1736 of a power of ten or more had the right sign. The check of ωB97M-V, whose marks were 2 powers of ten, 50% and 85%, was missed. For the 172 with a ligand that we class, like this one, as binding by two donors, the mean error was +9.8, with a standard deviation of 4.6. For the 6 with this case's charges, the mean error was +37.6, with a standard deviation of 11.6. For the 3 with this ion, the mean error was +9.9. For the 5 with this ligand, the mean error was +17.5, with a standard deviation of 4.3.", "log₁₀ K of binding": {"ωB97M-V": 44.8, "PBE0-D3(BJ)": 46.7, "r²SCAN-D4": 44.8, "LC-ωPBE-D3(BJ)": 46.9}, "agreement": "The 4 methods agree in sign, and span 2.1, or 5% of ωB97M-V's value. They share the structures and the model of the water, whose errors aren't in that spread.", "in_another_continuum": {"ωB97M-V in C-PCM": 72.9}}], "free_energy's_parts_kJ_per_mol": {"ωB97M-V energy in a vacuum": -4649.8, "ωB97M-V SMD solvation": 4424.4, "B3LYP-D4 nuclear motion, with spin and symmetry": -30.1, "total with no outer waters": -255.5, "ωB97M-V change to the model with outer waters": 129.6, "total with 12 outer waters": -125.9}, "species": [{"species": "[Bi(H₂O)₈]³⁺", "spin": "singlet", "coordination_number": 8, "shape": "square antiprismatic", "bonds_to_the_centre": [{"donor": "H₂O", "B3LYP-D4_lengths_Å": [2.504, 2.509, 2.511, 2.514, 2.514, 2.516, 2.525, 2.53], "ωB97M-V_bond_orders": [0.24, 0.24, 0.23, 0.23, 0.23, 0.23, 0.23, 0.23]}], "ωB97M-V_charges_e": {"Bi": 1.86, "H₂O, on average": 0.14}, "most_positive_proton": {"on": "O", "ωB97M-V_charge_e": 0.435, "B3LYP-D4_bond_length_Å": 0.972}, "ωB97M-V_levels_eV": {"highest filled": -11.112, "lowest empty": 0.342}, "ωB97M-V_dipole_D": 4.78, "ωB97M-V_SMD_solvation_energy_kJ_per_mol": -1848.2, "B3LYP-D4_zero_point_energy_kJ_per_mol": 506.8, "B3LYP-D4_symmetric_stretch_of_the_bonds_to_the_centre_cm⁻¹": 307, "symmetry_number": 8, "searched": {"relaxations by the learned potential": 264, "constitutions ranked by DFT": 14, "forms that DFT began to relax": 6}, "other_forms": [{"form": "[Bi(H₂O)₉]³⁺", "spin": "singlet", "shape": "tricapped trigonal prismatic", "donors": {"H₂O": 9}, "free_energy_above_it_with_no_outer_waters_kJ_per_mol": {"ωB97M-V": 1.1, "PBE0-D3(BJ)": 6.5, "r²SCAN-D4": 0.2, "LC-ωPBE-D3(BJ)": 7.2}}, {"form": "[Bi(H₂O)₇]³⁺", "spin": "singlet", "shape": "capped trigonal prismatic", "donors": {"H₂O": 7}, "free_energy_above_it_with_no_outer_waters_kJ_per_mol": {"ωB97M-V": 16.7, "PBE0-D3(BJ)": 12.4, "r²SCAN-D4": 18.5, "LC-ωPBE-D3(BJ)": 12.3}}], "forms_compared_with_outer_waters": {"about": "Each is from its own search, and as DFT left it. Their free energies are by ωB97M-V and the learned potential's vibrations, and are unsure by about 10 kJ/mol. ", "forms": [{"form": "[Bi(H₂O)₈]³⁺", "spin": "singlet", "shape": "square antiprismatic", "donors": {"H₂O": 8}, "free_energy_kJ_per_mol": 0}, {"form": "[Bi(H₂O)₈]³⁺", "spin": "singlet", "shape": "dodecahedral", "donors": {"H₂O": 8}, "free_energy_kJ_per_mol": 7}]}, "its_clusters_with_outer_waters": [{"hydrogen_bonds_given_to_the_outer_waters": 15, "hydrogen_bonds_taken_from_them": 6, "ωB97M-V_charge_on_them_e": 0.73, "B3LYP-D4_bonds_to_the_centre_Å": {"H₂O": [2.469, 2.471, 2.498, 2.564, 2.564, 2.583, 2.588, 2.599]}, "ωB97M-V_chemical_potential_less_that_with_no_outer_waters_kJ_per_mol": -25.7}, {"hydrogen_bonds_given_to_the_outer_waters": 16, "hydrogen_bonds_taken_from_them": 6, "ωB97M-V_charge_on_them_e": 0.73, "B3LYP-D4_bonds_to_the_centre_Å": {"H₂O": [2.464, 2.497, 2.508, 2.54, 2.566, 2.571, 2.582, 2.61]}, "ωB97M-V_chemical_potential_less_that_with_no_outer_waters_kJ_per_mol": -30.3}]}, {"species": "C₂H₄O₇P₂⁴⁻", "spin": "singlet", "the_ligands'_movable_protons_are_on": {"alcohol O": 1}, "most_positive_proton": {"on": "O", "ωB97M-V_charge_e": 0.375, "B3LYP-D4_bond_length_Å": 0.977}, "ωB97M-V_most_negative_donor's_charge_e": -1.23, "ωB97M-V_levels_eV": {"highest filled": -8.536, "lowest empty": 1.24}, "ωB97M-V_dipole_D": 9.44, "ωB97M-V_SMD_solvation_energy_kJ_per_mol": -3119.6, "B3LYP-D4_zero_point_energy_kJ_per_mol": 216.3, "symmetry_number": 1, "searched": {"relaxations by the learned potential": 264, "constitutions ranked by DFT": 2, "forms that DFT began to relax": 5}, "its_clusters_with_outer_waters": [{"hydrogen_bonds_given_to_the_outer_waters": 0, "hydrogen_bonds_taken_from_them": 15, "ωB97M-V_charge_on_them_e": -1.2, "ωB97M-V_chemical_potential_less_that_with_no_outer_waters_kJ_per_mol": -110.8}, {"hydrogen_bonds_given_to_the_outer_waters": 0, "hydrogen_bonds_taken_from_them": 14, "ωB97M-V_charge_on_them_e": -1.15, "ωB97M-V_chemical_potential_less_that_with_no_outer_waters_kJ_per_mol": -105.7}, {"hydrogen_bonds_given_to_the_outer_waters": 0, "hydrogen_bonds_taken_from_them": 15, "ωB97M-V_charge_on_them_e": -1.21, "ωB97M-V_chemical_potential_less_that_with_no_outer_waters_kJ_per_mol": -111.9}]}, {"species": "[Bi(C₂H₅O₇P₂)(OH)(H₂O)₄]⁻", "spin": "singlet", "coordination_number": 7, "shape": "distorted pentagonal bipyramidal", "opposite_each_other": ["H₂O and OH", "H₂O and phosphoryl O of C₂H₅O₇P₂", "H₂O and phosphoryl O of C₂H₅O₇P₂"], "bonds_to_the_centre": [{"donor": "phosphoryl O of C₂H₅O₇P₂", "B3LYP-D4_lengths_Å": [2.259, 2.31], "ωB97M-V_bond_orders": [0.43, 0.36]}, {"donor": "OH", "B3LYP-D4_lengths_Å": [2.147], "ωB97M-V_bond_orders": [0.67]}, {"donor": "H₂O", "B3LYP-D4_lengths_Å": [2.634, 2.715, 2.734, 2.888], "ωB97M-V_bond_orders": [0.17, 0.14, 0.13, 0.1]}], "ωB97M-V_charges_e": {"Bi": 1.72, "C₂H₅O₇P₂": -2.33, "OH": -0.61, "H₂O, on average": 0.05}, "the_ligands'_movable_protons_are_on": {"phosphoryl O": 1, "alcohol O": 1}, "most_positive_proton": {"on": "O", "ωB97M-V_charge_e": 0.425, "B3LYP-D4_bond_length_Å": 0.971}, "ωB97M-V_levels_eV": {"highest filled": -9.489, "lowest empty": 0.728}, "ωB97M-V_dipole_D": 22.41, "ωB97M-V_SMD_solvation_energy_kJ_per_mol": -451.0, "B3LYP-D4_zero_point_energy_kJ_per_mol": 537.3, "symmetry_number": 1, "searched": {"relaxations by the learned potential": 308, "constitutions ranked by DFT": 32, "forms that DFT began to relax": 9}, "other_forms": [{"form": "[Bi(C₂H₄O₇P₂)(H₂O)₂]⁻", "spin": "singlet", "shape": "square pyramidal", "donors": {"phosphoryl O of C₂H₄O₇P₂": 2, "alcohol O of C₂H₄O₇P₂": 1, "H₂O": 2}, "the_ligands'_movable_protons_are_on": {"phosphoryl O": 1}, "free_energy_above_it_with_no_outer_waters_kJ_per_mol": {"ωB97M-V": -18.8, "PBE0-D3(BJ)": -21.3, "r²SCAN-D4": -13.8, "LC-ωPBE-D3(BJ)": -27.3}}, {"form": "[Bi(C₂H₅O₇P₂)(OH)(H₂O)₂]⁻", "spin": "singlet", "shape": "octahedral", "donors": {"phosphoryl O of C₂H₅O₇P₂": 2, "alcohol OH of C₂H₅O₇P₂": 1, "OH": 1, "H₂O": 2}, "the_ligands'_movable_protons_are_on": {"phosphoryl O": 1, "alcohol O, bound to the centre": 1}, "free_energy_above_it_with_no_outer_waters_kJ_per_mol": {"ωB97M-V": 1.0, "PBE0-D3(BJ)": 1.0, "r²SCAN-D4": 4.6, "LC-ωPBE-D3(BJ)": -3.5}}], "B3LYP-D4_harmonic_wavenumbers_cm⁻¹": "20i 32 42 53 60 66 78 92 102 110 117 127 133 148 150 154 171 174 185 189 195 202 214 224 230 248 260 263 288 298 302 332 345 350 361 386 389 395 414 445 453 461 472 474 497 508 520 528 546 634 782 792 846 858 912 941 990 1000 1014 1081 1093 1126 1131 1163 1258 1302 1379 1436 1440 1562 1565 1571 1597 3037 3084 3122 3141 3305 3611 3714 3736 3749 3759 3815 3819 3819 3837", "B3LYP-D4_atoms_Å": "Bi 0.000 0.000 0.000; O -0.487 2.212 0.456; P -0.105 3.607 -0.055; O 0.137 4.621 1.014; O -1.269 4.128 -1.026; C 1.349 3.417 -1.183; C 1.743 4.771 -1.779; O 2.443 2.864 -0.425; P 0.941 2.195 -2.539; O 1.013 0.797 -1.856; O 1.960 2.312 -3.640; O -0.505 2.517 -2.943; H 1.959 5.493 -0.976; H 0.937 5.181 -2.404; H 2.642 4.655 -2.401; O 1.879 0.352 0.976; O -2.152 0.682 -1.800; O -1.174 0.379 2.418; O 0.232 -2.230 1.565; O 1.187 -1.967 -1.290; H -2.279 -0.057 -2.414; H -0.569 0.162 3.145; H 1.432 -1.512 -2.114; H 2.210 1.195 0.605; H 1.034 -2.711 1.303; H 2.794 3.553 0.162; H -1.216 3.586 -1.870; H -1.610 1.344 -2.304; H 0.563 -2.661 -1.560; H 0.396 -1.967 2.485; H -1.125 1.348 2.330", "forms_compared_with_outer_waters": {"about": "Each is from its own search, and as DFT left it. Their free energies are by ωB97M-V and the learned potential's vibrations, and are unsure by about 10 kJ/mol. ", "forms": [{"form": "[Bi(C₂H₅O₇P₂)(OH)(H₂O)₄]⁻", "spin": "singlet", "shape": "capped trigonal prismatic", "donors": {"phosphoryl O of C₂H₅O₇P₂": 2, "OH": 1, "H₂O": 4}, "the_ligands'_movable_protons_are_on": {"phosphoryl O": 1, "alcohol O": 1}, "free_energy_kJ_per_mol": 0}, {"form": "[Bi(C₂H₄O₇P₂)(H₂O)₂]⁻", "spin": "singlet", "shape": "square pyramidal", "donors": {"phosphoryl O of C₂H₄O₇P₂": 2, "alcohol O of C₂H₄O₇P₂": 1, "H₂O": 2}, "the_ligands'_movable_protons_are_on": {"phosphoryl O": 1}, "free_energy_kJ_per_mol": 19}]}, "its_clusters_with_outer_waters": [{"hydrogen_bonds_given_to_the_outer_waters": 8, "hydrogen_bonds_taken_from_them": 12, "ωB97M-V_charge_on_them_e": -0.26, "B3LYP-D4_bonds_to_the_centre_Å": {"phosphoryl O of C₂H₅O₇P₂": [2.301, 2.309], "OH": [2.204], "H₂O": [2.66, 2.687, 2.714, 2.744]}, "ωB97M-V_chemical_potential_less_that_with_no_outer_waters_kJ_per_mol": -35.0}], "the_first_cluster's_B3LYP-D4_atoms_Å": "Bi 0.000 0.000 0.000; O -0.464 2.248 0.251; P -0.086 3.605 -0.314; O 0.208 4.636 0.749; O -1.265 4.162 -1.233; C 1.328 3.371 -1.475; C 1.707 4.686 -2.161; O 2.443 2.837 -0.739; P 0.817 2.086 -2.731; O 0.909 0.728 -1.985; O 1.794 2.124 -3.888; O -0.636 2.391 -3.105; H 1.946 5.456 -1.413; H 0.886 5.059 -2.790; H 2.589 4.527 -2.796; O 2.100 0.328 0.584; O -2.185 0.588 -1.553; O -0.443 0.615 2.606; O 0.441 -2.101 1.616; O 0.096 -2.147 -1.567; H -2.279 -0.210 -2.117; H 0.376 0.285 3.038; H 0.888 -1.980 -2.136; H 2.349 1.184 0.174; H 0.970 -2.768 1.116; H 2.747 3.503 -0.073; H -1.304 3.592 -2.054; H -1.759 1.253 -2.140; H -0.674 -2.050 -2.179; H 1.048 -1.761 2.303; H -0.430 1.593 2.750; O 1.882 -3.781 -0.028; H 1.212 -3.553 -0.700; H 2.587 -3.104 -0.167; O 2.360 -1.338 -2.893; H 2.990 -1.523 -2.163; H 1.945 -0.482 -2.623; O -0.324 3.330 3.173; H -0.102 3.843 2.362; H 0.400 3.510 3.791; O -2.755 -0.890 2.269; H -2.406 -1.692 1.852; H -1.954 -0.357 2.470; O 1.636 -0.105 -5.437; H 1.756 0.742 -4.935; H 1.964 -0.773 -4.809; O 2.927 4.698 1.231; H 1.947 4.789 1.237; H 3.143 4.261 2.069; O -1.981 -1.586 -3.263; H -2.646 -2.174 -3.649; H -1.675 -0.979 -3.993; O -1.111 0.264 -5.010; H -0.170 0.060 -5.224; H -1.053 1.043 -4.414; O 2.068 -0.383 3.128; H 2.272 -0.008 2.226; H 2.812 -0.171 3.710; O 4.314 1.871 -2.696; H 3.525 1.890 -3.282; H 3.931 2.212 -1.865; O 3.598 -1.645 -0.420; H 3.094 -0.879 -0.018; H 4.513 -1.562 -0.114; O 0.240 7.324 0.131; H 0.226 6.360 0.333; H 0.773 7.389 -0.676"}], "run_times": ["a search by a learned potential (OrbMol-v2, with a cheap continuum), with single points by B3LYP-D4 in C-PCM water in PySCF, 2 runs (3 to 28 atoms): 18 to 416 s each on 8 vCPUs (AMD EPYC).", "relaxation of the likeliest forms by B3LYP-D4 in C-PCM water, in PySCF, 2 runs (15 to 28 atoms): 344 to 1,050 s each on 8 vCPUs (AMD EPYC).", "a search by a learned potential (OrbMol-v2, with a cheap continuum), with single points and forces by B3LYP-D4 in C-PCM water in PySCF (28 atoms): 463 s on 8 vCPUs (AMD EPYC).", "relaxation of the likeliest forms by B3LYP-D4 in C-PCM water, in PySCF (3 atoms): 17 s on 4 vCPUs (AMD EPYC).", "vibrations by B3LYP-D4 in C-PCM water, in PySCF (3 atoms): 5 s on 4 vCPUs (AMD EPYC).", "def2-TZVPD single points in PySCF, in four functionals in SMD water, and in ωB97M-V also in C-PCM and a vacuum, 7 runs (3 to 28 atoms): 11 to 861 s each on 4 vCPUs (AMD EPYC, Intel Xeon).", "vibrations by B3LYP-D4 in C-PCM water, in PySCF, 6 runs (15 to 28 atoms): 218 to 1,389 s each on 16 vCPUs (AMD EPYC, Intel Xeon).", "a search of outer waters by a learned potential (OrbMol-v2, with a cheap continuum), 10 runs (51 to 70 atoms): 739 to 1,553 s each on 32 vCPUs (AMD EPYC, Intel Xeon).", "relaxation with outer waters by B3LYP-D4 in C-PCM water, in PySCF, 7 runs (51 to 64 atoms): 797 to 1,481 s each on 16 vCPUs (AMD EPYC, Intel Xeon).", "def2-TZVPD single points in PySCF, in three functionals in SMD water, 8 runs (51 to 64 atoms): 578 to 1,352 s each on 32 vCPUs (AMD EPYC, Intel Xeon).", "vibrations with outer waters by B3LYP-D4 in C-PCM water, in PySCF, 17 runs (51 to 67 atoms): 1,850 to 4,027 s each on 32 vCPUs (AMD EPYC, Intel Xeon).", "a search by a learned potential (OrbMol-v2, with a cheap continuum), with single points by B3LYP-D4 in C-PCM water in PySCF (15 atoms): 89 s on 16 vCPUs (Intel Xeon).", "a search by a learned potential (OrbMol-v2, with a cheap continuum), with single points and forces by B3LYP-D4 in C-PCM water in PySCF (37 atoms): 1,206 s on 16 vCPUs (AMD EPYC).", "relaxation of the likeliest forms by B3LYP-D4 in C-PCM water, in PySCF (34 atoms): 2,007 s on 16 vCPUs (Intel Xeon).", "def2-TZVPD single points in PySCF, in four functionals in SMD water, and in ωB97M-V also in C-PCM and a vacuum, 4 runs (22 to 31 atoms): 749 to 1,620 s each on 8 vCPUs (AMD EPYC, Intel Xeon).", "vibrations by B3LYP-D4 in C-PCM water, in PySCF (31 atoms): 1,612 s on 32 vCPUs (Intel Xeon).", "a search for forms with more bound waters by a learned potential (OrbMol-v2, with a cheap continuum), with single points by B3LYP-D4 in C-PCM water in PySCF (34 atoms): 129 s on 16 vCPUs (AMD EPYC).", "relaxation with outer waters by B3LYP-D4 in C-PCM water, in PySCF, 3 runs (58 to 70 atoms): 994 to 3,570 s each on 32 vCPUs (AMD EPYC, Intel Xeon).", "def2-TZVPD single points in PySCF, in three functionals in SMD water, 2 runs (67 to 70 atoms): 1,246 to 1,257 s each on 60 vCPUs (AMD EPYC)."]}